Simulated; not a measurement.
{"property": "migration barrier, by several methods", "host": "HfO2", "host_structure": "monoclinic", "defect": "interstitial K", "charge": 1, "unpaired_electrons": 0, "definition": "The highest point of the lowest path that was found on which the guest can travel without end in at least one direction, counted from the defect's lowest form (a form is a relaxed local minimum), at a fixed charge and spin. As for diffusion in equilibrium, the path needn't pass through that form, though a guest that starts there has to get out of it first. The guest may take a host atom's site while that atom stays beside it (within 3.3 Å for the lowest form, unless the path has a lower one, and about 4.7 Å on the way, or 0.3 Å more in the larger cell). It leaves out the energy to form the defect, and any trapping at others. That path is r²SCAN's, for travel along [0 1 0]. Only this charge was tried. It needn't be the stable one at a given Fermi level.", "in_every_method": "The structures are r²SCAN's, in fixed supercells on the host's r²SCAN lattice, and the other methods' values are at those. A method shares the doubts of those that it builds on. There is no zero-point, thermal or spin–orbit term, and the two functionals have no added dispersion term. The values are for supercells with no spin polarisation, and a state with opposite moments on two parts of the defect can be lower. A charged cell has a uniform background, and no correction, which would nearly cancel in a barrier.", "check_against_measurements": "The only measured barriers of interstitials in oxides were of H, Li and He in TiO₂, SnO₂ and In₂O₃. The methods agreed far better with each other than with those. The search can miss a lower form or path, which no later method would mend, and a measured barrier can include trapping or be along a harder direction.", "methods": [{"method": "r²SCAN", "program": "dft", "how": "Plane-wave PAW DFT, on the host's r²SCAN lattice, with the supercell fixed and all atoms free. Forms were relaxed from many starts and joined by climbing-image elastic bands, in r²SCAN at 420 eV, in 96 sites with one mean-value k-point. The search then went on from its low forms and hops in 240 sites with the Γ point. In all it took 135 relaxations and 88 bands in r²SCAN. r²SCAN's barrier is from single points on the deciding structures, at 520 eV with one mean-value k-point. Those runs were made earlier, and aren't among the times below.", "known_error": "It missed 5 measured barriers in oxides by 0.42 eV on average (at worst 1.16 too low).", "barrier_eV": 2.23}, {"method": "HSE06", "program": "dft", "how": "r²SCAN's value, plus the change from r²SCAN to HSE06 in self-consistent single points, in 96 sites at 520 eV with one mean-value k-point.", "known_error": "It missed 5 measured barriers in oxides by 0.44 eV on average (at worst 1.17 too low).", "barrier_eV": 2.26}, {"method": "RPA+ on r²SCAN's orbitals", "program": "dft", "how": "r²SCAN's value, plus the change from r²SCAN to exact exchange with random-phase correlation and a local short-range correction, evaluated once on r²SCAN's orbitals. That is for the whole cell of 96 sites at 500 eV, without the cores' correlation, at the one k-point (½, ½, 0).", "known_error": "It missed 5 measured barriers in oxides by 0.47 eV on average (at worst 1.16 too low). Another k-point moved its change by up to 0.24 eV in a test with a small gap, and by 0.03 or less in four others.", "barrier_eV": 2.37, "each_run_with_its_scf": ["66.6 minutes on 60 vCPUs, with 39 GiB", "58.0 minutes on 60 vCPUs, with 39 GiB"]}, {"method": "RPA+ on HSE06's orbitals", "program": "dft", "how": "HSE06's value, plus the change from HSE06 to exact exchange with random-phase correlation and a local short-range correction, evaluated once on HSE06's orbitals. That is for the whole cell of 96 sites at 500 eV, without the cores' correlation, at the one k-point (½, ½, 0).", "known_error": "It missed 5 measured barriers in oxides by 0.47 eV on average (at worst 1.16 too low). Other k-points moved its change by up to 0.05 eV in five hops in Si and Ge.", "barrier_eV": 2.39, "each_run_with_its_scf": ["78.8 minutes on 60 vCPUs, with 62 GiB", "75.8 minutes on 60 vCPUs, with 62 GiB"]}, {"method": "CCSD(T) embedded in RPA+", "program": "dft", "how": "The value in RPA+ on HSE06's orbitals, plus the change when coupled cluster with singles, doubles and perturbative triples replaces it for a region around the defect, in the same cell and at the same k-point. It keeps about 8 to 11 virtual natural orbitals for each occupied one, with an MP2 correction for more. The rest of the crystal stays in RPA+.", "known_error": "It missed 5 measured barriers in oxides by 0.46 eV on average (at worst 1.13 too low). A larger region or more virtual orbitals moved it by up to 0.03 eV in five simple closed-shell hops.", "why_null": "It wasn't run, since a region of whole shells, with all the nearest neighbours of the atoms that change, would have over about 48 occupied orbitals, the limit that was set for these machines' memory.", "barrier_eV": null}], "structures": {"about": "r²SCAN's places in the smaller cell, in Å, of the atoms near the change, at the minimum and then at the saddle, where like atoms are paired by nearness. The saddle needn't lie beside the minimum, so the arrows needn't show a single hop, and an atom's periodic image may be nearer to the guest than the place that is shown.", "unit_cell_ang": [[5.114, 0.0, 0.0], [0.0, 5.182, 0.0], [-0.871, 0.0, 5.223]], "supercell_ang": [[-1.741, 0.0, 10.446], [9.357, 0.0, 5.223], [-0.871, 10.363, 5.223]], "atoms": ["K 0.00 0.00 0.00 → -0.37 -1.04 0.08", "Hf -0.69 -2.76 -0.76 → 0.21 -2.50 -2.10", "O 0.44 -4.25 -1.43 → 0.48 -4.33 -1.44", "O 1.22 -1.78 -0.60 → 1.56 -1.91 -0.72", "O 0.89 -3.28 -4.03 → 0.85 -3.26 -3.87", "O -1.29 -1.14 -2.03 → -1.36 -1.14 -2.13", "O 0.05 -3.29 1.15 → 0.11 -3.23 1.33", "O -2.28 -3.80 0.25 → -2.39 -3.78 0.36", "O 1.49 -0.68 -3.09 → 1.34 -0.89 -3.01", "O -1.84 -3.68 -2.36 → -1.68 -3.68 -2.47", "O -1.91 -1.14 0.57 → -2.41 -0.71 0.79", "O 0.68 1.30 -1.66 → 0.50 0.89 -1.39", "O 0.55 -0.75 2.19 → 0.58 -0.69 2.18", "O -0.04 2.00 1.27 → 0.01 1.86 1.18", "Hf -1.30 0.39 2.10 → -1.26 0.51 2.06", "O -2.26 1.40 0.28 → -2.27 1.54 0.20", "Hf 2.39 -0.05 -1.31 → 2.36 -0.01 -1.20", "Hf -0.71 2.65 -0.75 → -0.70 2.52 -0.78", "Hf -0.26 -4.82 -3.35 → -0.30 -5.04 -3.42", "Hf 1.80 -2.25 1.43 → 1.85 -2.33 1.49", "Hf -2.98 -0.07 -1.13 → -3.04 -0.03 -1.11", "O -0.93 -1.09 -4.69 → -0.95 -1.13 -4.68", "Hf 2.63 -2.23 -3.79 → 2.79 -2.23 -3.86", "O 2.82 1.40 0.21 → 2.88 1.43 0.23", "Hf -0.24 0.43 -3.35 → -0.33 0.43 -3.36", "Hf -2.48 -2.21 -3.75 → -2.58 -2.23 -3.77", "O 3.27 -3.69 -2.36 → 3.24 -3.70 -2.37"]}, "run_times": ["r²SCAN single point, in the DFT code, 2 runs (97 atoms): 17 to 28 s each on 16 vCPUs (AMD EPYC).", "HSE06 single point, in the DFT code, 2 runs (97 atoms): 77 to 92 s each on 16 vCPUs (AMD EPYC).", "RPA+ single point on r²SCAN's orbitals, in the DFT code, 2 runs (97 atoms): 3,483 to 3,997 s each on 60 vCPUs (Intel Xeon).", "RPA+ single point on HSE06's orbitals, in the DFT code (97 atoms): 4,729 s on 60 vCPUs (Intel Xeon).", "RPA+ single point, in the DFT code (97 atoms): 4,548 s on 60 vCPUs (Intel Xeon)."]}